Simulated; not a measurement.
{"formula": "B2AsP", "space_group": "P-4m2", "property": "point defect", "of": {"defect": "Se on As's site"}, "method": {"name": "HSE06 supercell at one k-point, with the atoms held where r²SCAN left them after a search in PBEsol, and corrected for its size", "program": "VASP 6.6.1, with our DFT code for the band gap and the permittivities, and pydefect 0.10.1 for the correction"}, "notes": ["Charges from +1 to −1 were calculated, in a supercell of 68 atoms whose images lie 9.9 Å apart. There, at one mean-value k-point, away from Γ, VASP relaxed eight defect structures with PBEsol, and then, with r²SCAN, the best at each charge that the defect held. A relaxation stops, often at its first step in the second functional, once it is predicted to gain under 4 meV more in the first or 8 meV in the second, and that gain is counted. One that runs out of steps may have up to 50 meV left. The size correction (after Kumagai and Oba) uses a static permittivity of 9.1 to 9.2 by axis.", "Only the nearest neighbours are listed, so longer bonds may be left out.", "A shallow level's depth isn't the hybrid's own, since the model takes its mass and permittivity from the study in r²SCAN.", "The remaining notes are on the crystal's structure and ground state.", "The gap in r²SCAN is typically 20 to 30% too narrow, by our tests."], "caution": "Some of these results are doubtful; see the notes after them.", "values": {"host_band_gap_eV": 1.8, "stable_charges": [1, 0], "further_charges_may_be_stable": true, "transition_levels": [{"charges": "+1/0", "above_valence_band_eV": 1.73, "below_conduction_band_eV": 0.08, "kind": "shallow donor"}]}, "structure": {"cell": {"a": 3.293, "c": 4.661}, "sites": [["B", "2g", 0, 0.5, 0.2624], ["As", "1a", 0, 0, 0], ["P", "1c", 0.5, 0.5, 0.5]], "relaxed_in": "r²SCAN", "starting_structure": "a calculated one from the Alexandria database"}, "ground_state": {"method": "r²SCAN", "program": "our DFT code", "energy_above_hull_meV_per_atom": 29, "magnetic_order": "none"}, "notes_on_the_results": {"notes": ["VASP then ran HSE06 on two of the defect's structures and on the perfect cell, with the atoms held. Those are the states that were stable in r²SCAN or might become so, and the hybrid hasn't tested any other charge. The valence-band top is the perfect cell's highest level, moved by r²SCAN's step from its k-point to the true top, and the gap of 1.8 eV is HSE06's by our DFT code.", "As the Fermi level rises through the gap, the defect's charge goes from +1 to 0. (+1/0) is shallow: no deeper state of its electron was found, and a hydrogen-like model with a calculated band mass of 0.48 free-electron masses binds it by roughly 0.077 eV. No negative state was found to be stable in the gap.", "Counting from the valence-band top, the study from r²SCAN's energies, in the same gap, has (+1/0) shallow, about 0.077 eV from the conduction-band bottom by a hydrogen-like model.", "At a charge of +1, it has 4 B at 2.08 Å, where As had 4 B at 2.05 Å.", "At a charge of −1 the extra electrons spread widely from each of the search's usual starting structures that settled in PBEsol, whose conduction band lies too low. A DX centre isn't ruled out."], "on_the_method": {"known_error": "Twenty donors' levels were 0.13 eV from measured ones on average, but the eight deeper than 0.1 eV were 0.3 off and the worst 1.2."}}, "run_times": {"this_property": ["Our DFT code, r²SCAN single point (4 atoms, 245 k-points): 5 s on 4 vCPUs (Intel Xeon).", "Our DFT code, HSE06 single point with band energies (4 atoms, 256 k-points, bands at 3 k-points): 16 s on 16 vCPUs (Intel Xeon).", "Our DFT code, r²SCAN single point with band energies (4 atoms, 567 k-points, bands at 4 k-points): 7 s on 4 vCPUs (Intel Xeon).", "Our DFT code, r²SCAN DFPT Γ-point phonons, permittivity and Born charges with their ground state (4 atoms, 490 k-points, 1,690-point k-mesh for the density and further k-points of its own for the field's response): 53 s on 4 vCPUs (AMD EPYC).", "pydefect, finite-size charge corrections, 9 runs: 2 to 3 s each on 4 vCPUs (AMD EPYC), summing to 24 s.", "Its runs, timed or not, include those on the perfect crystal, and the semilocal search for the defect's structures."]}}